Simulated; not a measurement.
{"formula": "Bi4Ge3O12", "space_group": "I-43d", "property": "the electronic and static permittivities, Born charges and optical vibrations at Γ", "method": {"name": "the dielectric response, starting from the crystal as relaxed in HSEsol", "program": "our DFT code", "run_in": "HSEsol", "as_run": ["Our DFT code calculated the response to a field and the vibrations at Γ by perturbation theory in HSEsol, for the relaxed crystal. The force constants come from a coarser k-mesh than usual, and are corrected by the change that r²SCAN shows between the two."], "by_quantity": ["birefringence: HSEsol, of the electrons alone, at long wavelengths; in size", "refractive index: HSEsol, of the electrons alone, at long wavelengths"], "in_general": "Perturbation theory gives the electronic permittivity and, except in most magnets, the Born charges. Where it can't take the ground state's functional, another stands in. Harmonic vibrations give the ions' part. Against measurements, r²SCAN's electronic permittivity was typically 5% off (HSE06's 2%), at worst 31% high or 66% low, and the top frequency 3%. Across 120 crystals, r²SCAN's static permittivity was typically 4% off below 20, and 21% above. Our DFT code gives the electrons' response and force constants. A repeat uses VASP. Our own scripts take slopes where runs give only forces or Berry phases, impose symmetry and sum rules, find the modes, and apply Gonze and Lee's formulas."}, "notes": ["Our DFT code calculated the response to a field and the vibrations at Γ by perturbation theory in HSEsol, for the relaxed crystal. The force constants come from a coarser k-mesh than usual, and are corrected by the change that r²SCAN shows between the two."], "values": {"electronic_permittivity": 3.97, "static_permittivity": 14.4, "refractive_index": 1.992, "birefringence": 0, "lowest_optical_vibration_at_Γ_in_cm⁻¹": 52, "highest_vibration_at_Γ_without_the_longitudinal_shift_in_cm⁻¹": 842, "highest_vibration_at_Γ_with_the_longitudinal_shift_in_cm⁻¹": 842}, "structure": {"cell": {"a": 10.462}, "sites": [["Bi", "16c", 0.0871, 0.0871, 0.0871], ["Ge", "12a", 0.375, 0, 0.25], ["O", "48e", 0.038, 0.1238, 0.6804]], "relaxed_in": "HSEsol", "starting_structure": "a measured one from the Crystallography Open Database"}, "notes_on_the_results": {"notes": ["Electronic permittivity ε∞, with the ions held: 3.97. Well below the gap and above the vibrations, the mean gives a refractive index of 1.992.", "Born charges in e, as means over directions: Bi +4.25 (principal values +3.52, +4.61 and +4.61), Ge +3.71, O −2.34 (principal values −3.49, −2.41 and −1.14).", "Static permittivity, with the ions free and the cell held: 14.4. Of the 10.5 that the ions add to the mean, 4.36 comes from the vibration at 152 cm⁻¹ (kinetic energy 41% O, 32% Ge and 27% Bi), 1.74 from that at 369 cm⁻¹ (71% O and 28% Ge) and 1.46 from that at 188 cm⁻¹ (69% O and 26% Ge). The lowest vibration that adds 0.1 or more is at 66 cm⁻¹ (85% Bi), and adds 1.00. The polar vibrations' mean frequency, weighted by what each adds and taken over inverse squares, is 147 cm⁻¹.", "Optical vibrations at Γ, without the longitudinal shift, run from 52 to 842 cm⁻¹, and number 111. The lowest one's kinetic energy is 79% Bi and 16% O, and the highest one's 99% O. With the field that a long polar wave brings, the polar vibrations reach 840 cm⁻¹ at most, so the highest frequency is still the 842 of one that isn't polar."]}, "run_times": {"this_calculation": ["Our DFT code, HSEsol DFPT Γ-point phonons with their ground state (38 atoms, 2×2×2 k-mesh): 11 min on 32 vCPUs (AMD EPYC).", "Our DFT code, r²SCAN DFPT Γ-point phonons with their ground state, 2 runs (38 atoms): 3.8 min (2×2×2 k-mesh) and 6.2 min (3×3×3 k-mesh) on 16 vCPUs (AMD EPYC).", "Our DFT code, HSEsol single point (38 atoms, 2×2×2 k-mesh): 55 s on 16 vCPUs (AMD EPYC).", "Our DFT code, HSEsol DFPT permittivity and Born charges with their ground state (38 atoms, 2×2×2 k-mesh): 2.1 min on 32 vCPUs (AMD EPYC).", "Together these used 9.9 vCPU-hours."]}}